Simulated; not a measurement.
{"formula": "RbMoO3(IO3)", "space_group": "Pna2_1", "property": "point defect", "of": {"defect": "Sr on Rb's site"}, "method": {"name": "r²SCAN supercell at one k-point, searched from several starting structures in PBEsol, corrected for its size, and set against HSE06's band edges", "program": "VASP 6.6.1, with our DFT code for the band edges and the permittivity, and pydefect 0.10.1 for the correction"}, "notes": ["Charges from +1 to −1 were calculated, in a supercell of 72 atoms whose images lie 10.7 Å apart. There, at one mean-value k-point, away from Γ, VASP relaxed eleven defect structures with PBEsol, and then, with r²SCAN, the best at each charge that the defect held. A relaxation stops, often at its first step in the second functional, once it is predicted to gain under 4 meV more in the first or 8 meV in the second, and that gain is counted. One that runs out of steps may have up to 50 meV left. The size correction (after Kumagai and Oba) uses a static permittivity of 9 to 22 by axis.", "Only the nearest neighbours are listed, so longer bonds may be left out. In such a compound of Mo, HSE06's gap may be too wide as well as too narrow, and the levels' depths err with it. The edges' error also passes into the formation energies of charged states, and of those with a shallow or localised carrier.", "The remaining notes are on the crystal's structure and ground state.", "The gap in r²SCAN is typically 20 to 30% too narrow, by our tests."], "caution": "Some of these results are doubtful; see the notes after them.", "structure": {"cell": {"a": 7.744, "b": 10.315, "c": 7.38}, "sites": [["Rb", "4a", 0.0198, 0.1193, 0], ["Mo", "4a", 0.0073, 0.4697, 0.2326], ["I", "4a", 0.2219, 0.7407, 0.0678], ["O", "4a", 0.0611, 0.5183, 0.9744], ["O", "4a", 0.0717, 0.1556, 0.5623], ["O", "4a", 0.1319, 0.6516, 0.6687], ["O", "4a", 0.1359, 0.6596, 0.2705], ["O", "4a", 0.2016, 0.3916, 0.2653], ["O", "4a", 0.2193, 0.39, 0.684]], "relaxed_in": "r²SCAN", "starting_structure": "a measured one from the Crystallography Open Database"}, "values": {"host_band_gap_eV": 3.76, "stable_charges": [1, 0], "further_charges_may_be_stable": true, "transition_levels": [{"charges": "+1/0", "above_valence_band_eV": 2.79, "below_conduction_band_eV": 0.97, "kind": "electron localised at the defect"}], "formation_energy_with_fermi_level_at_valence_band_top_eV": {"+1": -0.62, "0": 2.16}, "formation_energy_with_fermi_level_in_mid_gap_eV": 1.25, "growth_for_these_energies": {"chemical_potentials_from_elements_at_0_K_eV": {"Sr": -8.16, "Rb": -3.9}, "in_equilibrium_with": ["I₂ gas at 1000 K and 1 bar", "solid Rb₂Mo₃O₁₀ from the Materials Project", "solid RbIO₃ from the Materials Project", "solid SrMoO₄ from the Materials Project"]}, "unpaired_electrons": {"+1": 0, "0": 1}, "capture_of_a_carrier": {"charge_before": 0, "captures": "hole", "zero_phonon_line_eV": 2.79, "relaxation_energy_eV": 0.85, "mean_phonon_energy_meV": 77, "huang_rhys_factor": 11.0, "classical_barrier_to_nonradiative_capture_eV": 1.1, "emission_peak_if_radiative_eV": 1.94, "emission_width_at_300_K_eV": 0.63}}, "ground_state": {"method": "r²SCAN", "program": "our DFT code", "energy_above_hull_meV_per_atom": 0, "magnetic_order": "none"}, "notes_on_the_results": {"notes": ["Aligned by the mean electrostatic potential, HSE06's valence-band top lies 0.61 eV below r²SCAN's, and its conduction-band bottom 0.32 eV above r²SCAN's, whose gap is 2.83 eV with the supercell's settings. These values leave out spin–orbit coupling, which hardly changes the ground state's gap. Unless it is said below, a deep level stays put while those edges move, so its depth changes by that edge's shift.", "At the level (+1/0) the electron is localised on a single Mo (one with 6 O neighbours). Its energy is taken from the orbital that it fills, in the distorted cell with that orbital empty, since r²SCAN would spread it out, and moves with the conduction-band bottom from r²SCAN to HSE06. It isn't known whether the defect can turn negative, since no starting structure put a second electron into the first one's distortion.", "At a charge of +1, it has 7 O at 2.51 to 3.29 Å, where Rb had 9 O at 2.92 to 3.39 Å (of which 3 O are now 4.00 to 4.12 Å away), and lies 1.0 Å off the site. At a charge of 0 the defect has the localised electron. 65% of its orbital is on one Mo, with 9% on one O nearby. The Mo's 6 bonds to O, of 1.71 to 2.20 Å, lengthen by between 0.00 and 0.14 Å.", "By these energies the crystal can't form from I₂ and O₂ at 1000 K and 1 bar (−1.06 eV for I and −1.10 eV for O), so the growth that needs the least of those gases is taken, whether or not it is the best.", "At a charge of 0 the defect can capture a hole from the valence-band top, which frees 2.79 eV. The atoms then move, by 2.4 amu^½ Å in mass-weighted distance, and give 0.85 eV to phonons, so the emission peaks at 1.94 eV. Of that relaxation, 0.31 eV is the correction for the cell's size, mostly for the ions' polarisation beyond it. The motion and its forces are only those within the cell. By the forces that set off that motion, the phonons' mean energy is 77 meV, and so the Huang–Rhys factor is 11. That makes the band 0.60 eV wide at half its height in the cold, and 0.63 eV at 300 K. The two states' parabolas cross 1.1 eV up, which is the classical barrier to capture without light. Any error in HSE06's gap passes into these energies. Stiff modes rule the phonons' mean energy, so the Huang–Rhys factor is a lower bound. The hole is taken from its band's edge, though by this method it first traps itself in this crystal, by 0.64 eV, which would lower the zero-phonon line by as much. In our tests in GaN, this method's emission peaks were 0.15 to 0.9 eV too low.", "At a charge of −1 the extra electrons spread widely from each of the search's usual starting structures that settled in PBEsol, whose conduction band lies too low. So four distorted starting structures were relaxed again at a k-point where that band lies 0.12 eV higher. None gave a settled structure with those electrons localised in the gap. A DX centre isn't ruled out.", "These further numbers aren't settled. A state at a charge of 0 isn't counted, since some of the charge is in a band. If it is counted, then by r²SCAN's own states, at +1 and 0, without the trapped one, (+1/0) lies 0.23 eV below the conduction-band bottom. A carrier in a wide orbital is counted from its band edge there, and moves with it from r²SCAN to HSE06. The energy of so spread an electron depends on the cell. At its one k-point, the perfect crystal's lowest empty level lies 0.04 eV above the conduction-band bottom.", "By this method an electron also traps itself in the perfect crystal, by 0.61 eV, so no more than the rest of its depth binds it to the defect.", "With the Fermi level less than 0.62 eV above the valence-band top its energy is below zero, so it would form until it had pushed the Fermi level back."], "on_the_method": {"known_error": "Twenty donors' levels were 0.15 eV from measured ones on average, but the seven deeper than 0.1 eV were 0.4 off and the worst 1.4; formation energies were 0.5 eV off for Schottky and Frenkel pairs, nearly all in halides, and a like calculation of neutral oxygen vacancies was 0.8 eV off."}}, "run_times": {"this_property": ["Our DFT code, r²SCAN single point (36 atoms, 3×3×3 k-mesh): 49 s on 4 vCPUs (Intel Xeon).", "Our DFT code, HSE06 single point with band energies (36 atoms, 3×3×3 k-mesh, bands at 2 k-points): 3.5 min on 32 vCPUs (Intel Xeon).", "Our DFT code, r²SCAN single point with band energies (36 atoms, 32 k-points, bands at 4 k-points): 21 s on 16 vCPUs (Intel Xeon).", "Our DFT code, r²SCAN DFPT Γ-point phonons, permittivity and Born charges with their ground state (36 atoms, 36 k-points, further k-points of its own for the field's response): 7.3 min on 16 vCPUs (Intel Xeon).", "pydefect, finite-size charge corrections, 21 runs: 2 to 4 s each on 4 vCPUs (Intel Xeon), summing to 50 s.", "Its runs, timed or not, include those on the perfect crystal, and any on an element, but not those behind its hull of competing phases."]}}